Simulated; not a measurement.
{"formula": "AuIn2PuO8", "space_group": "C2/m", "property": "Mössbauer parameters", "of": {"nucleus": "197Au"}, "method": {"name": "r²SCAN", "program": "dft", "known_error": "Those of linear gold(I) were 11 to 38% too small, and those of square-planar gold(III) up to 1.9 mm/s off, most of all where the measured one is near zero. These runs use the DFT code's usual PAW data, as the ground state did."}, "notes": ["The hyperfine field rests on the calculated magnetic order, leaves out its orbital and dipolar parts, which can be as large, and isn't given as a value. It has hardly been tested at this nucleus, and may be several times off.", "Spin–orbit coupling is left out, which can move the gradients at and beside Au, In and Pu. In our tests it moved some heavy elements' by next to nothing, and Bi's in Bi₂Se₃ by over half.", "The gradients are those of the magnetic state, whose order, uneven filling of the orbitals or slight distortion can give a site a gradient or an asymmetry that the structure's symmetry forbids.", "The remaining notes are on the crystal's structure and ground state.", "r²SCAN+U can choose the wrong magnetic order, or give one to a crystal that really has none."], "caution": "The crystal's structure or ground state is in some doubt; see the notes after the results.", "values": {"sites": {"Au": {"isomer_shift_mm_per_s": null, "quadrupole_splitting_mm_per_s": 0.61, "Vzz_1e21_V_per_m2": 5.37, "asymmetry": 0.68, "Vzz_axis": "at 70° to its shortest bond (to O)", "contact_hyperfine_field_T": null}}}, "structure": {"cell": {"a": 7.211, "b": 6.665, "c": 6.757, "beta": 97.12}, "sites": [["Au", "2a", 0, 0, 0], ["In", "4i", 0.4677, 0, 0.2383], ["Pu", "2c", 0, 0, 0.5], ["O", "4g", 0, 0.3009, 0], ["O", "4h", 0, 0.3034, 0.5], ["O", "4i", 0.1721, 0, 0.2525], ["O", "4i", 0.2121, 0, 0.6762]], "relaxed_in": "r²SCAN+U (U = 1 eV on Pu)", "starting_structure": "a calculated one from the Alexandria database"}, "ground_state": {"method": "r²SCAN+U", "program": "dft", "energy_above_hull_meV_per_atom": 125, "magnetic_order": "antiferromagnetic"}, "notes_on_the_results": {"notes": ["The parameters are for atoms at rest. Velocities are for the γ ray of 77.3 keV. They are calculated without the U, on the structure and in the magnetic order that r²SCAN+U gave. The splitting has the sign of eQVzz, for the ground level's tabulated quadrupole moment Q of +547 mb (Stone, IAEA, INDC(NDS)-0833, 2021).", "At Au the isomer shift comes out as +0.86 mm/s.", "At Au the calculation gives a contact hyperfine field of size 2.3 T.", "By Löwdin's projections in the DFT code, Au's d orbitals hold 8.96 electrons, and dxy + dx²−y² − (dxz + dyz)/2 − dz² is −0.60, with z along the axis of Vzz. These counts move charge from anions to cations, so they compare only between sites with like neighbours, and to about 0.03 electron. A positive imbalance makes Vzz more positive, but uneven p orbitals, which aren't counted, often outweigh it.", "The isomer shift is against a source in Pt, from the density at the nucleus by a straight line that is fitted to the measured shifts of 12 sites. It misses those by nearly a fifth of their range, so the shift isn't given as a value.", "The remaining notes are on the crystal's structure and ground state.", "The ground state's moments on plutonium are the spins alone, without the orbital moments that spin–orbit coupling brings. The real moments on plutonium, and their order, may be quite different, or they may vanish.", "The electrons with a U may settle in several states, and this is the lowest that a search found in this cell."]}, "run_times": {"this_property": ["r²SCAN single point with electric field gradients (24 atoms, 120 k-points, spin-polarised): 63 s on 16 vCPUs (Intel Xeon).", "r²SCAN single point, 3 runs (24 atoms, spin-polarised): from 35 s (30 k-points) to 1.8 min (120 k-points) on 16 vCPUs (Intel Xeon), summing to 3.9 min.", "Together these used 80 vCPU-minutes."]}}